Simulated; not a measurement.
{"formula": "Ag2AlAsSe4", "space_group": "I-4", "property": "band gap under pressure", "method": {"name": "r²SCAN+rVV10, from cells of slightly less and more volume with the shape and atoms relaxed, at 0 K", "program": "dft", "known_error": "In our tests of r²SCAN on nine mostly stiff crystals without moments, the gap's dE/d ln V was on average 1.0 eV from the measured one and its dE/dP 7 meV per GPa, though a soft crystal's error per GPa can be many times that."}, "notes": ["The remaining notes are on the crystal's structure and ground state.", "r²SCAN+rVV10 puts Cu's and Ag's filled d levels too high, so such a compound's gap is typically 0.6 to 1.1 eV too narrow, and can close."], "caution": "Some of these results are doubtful; see the notes after them.", "values": {"gap_slope_with_pressure_meV_per_GPa": -56.4, "gap_slope_with_log_volume_eV": 3.14, "least_direct_gap_slope_with_log_volume_eV": 2.1, "hydrostatic_bulk_modulus_GPa": 55.7}, "structure": {"cell": {"a": 6.054, "c": 11.308}, "sites": [["Ag", "2a", 0, 0, 0], ["Ag", "2c", 0, 0.5, 0.25], ["Al", "2b", 0, 0, 0.5], ["As", "2d", 0, 0.5, 0.75], ["Se", "8g", 0.2304, 0.2342, 0.618]], "relaxed_in": "r²SCAN+rVV10", "starting_structure": "a calculated one from the Alexandria database"}, "ground_state": {"method": "r²SCAN+rVV10", "program": "dft", "energy_above_hull_meV_per_atom": 127, "band_gap_eV": 1.1, "magnetic_order": "none"}, "notes_on_the_results": {"notes": ["With 2% less and more volume (steps of 0.02 in ln V), and the shape and atoms relaxed, the pressure changes by +1.16 and −1.06 GPa, which is a bulk modulus of 55.7 GPa. Each 1% of volume changes a by 0.23% and c by 0.54%.", "The r²SCAN+rVV10 gap changes by −64 meV when squeezed and by +62 meV when stretched, so dE/d ln V is 3.14 eV and dE/dP is −56.4 meV per GPa.", "The least direct gap changes by −43 meV when squeezed and by +41 meV when stretched, so its dE/d ln V is 2.10 eV and its dE/dP is −37.7 meV per GPa.", "A small strain leads to a lower energy, so the structure may be unstable, and these results are for it with its symmetry kept."]}, "run_times": {"this_property": ["r²SCAN+rVV10 relaxation in a fixed cell, 7 runs (8 atoms, 200 k-points): from 8 s (1 step) to 35 s (3 steps) on 16 vCPUs, summing to 2.3 min.", "r²SCAN+rVV10 single point with band energies, 3 runs (8 atoms, 4×4×4 k-mesh, bands at 47 k-points): 16 to 29 s each on 4 vCPUs (Intel Xeon), summing to 67 s.", "Together these used 41 vCPU-minutes."]}}